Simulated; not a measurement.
{"series": "CF3C(O)O*, on the clean faces of conductors", "what_changes": "the face", "about": "These values are gathered from the members' own records, and the series may have further members that aren't given here. A pair of members is compared in the methods that have both. The methods disagree on it if two put it in opposite orders, each by more than any stated margin, and it's otherwise too close to tell if one is within that margin. Signs are counted likewise. A percentage is null where the mean size is within the margin. Agreement between methods doesn't show that they're right.", "quantities": [{"quantity": "the energy of 2 H2O(g) + 2 CH4(g) + 3 HF(g) → CF3C(O)O* + 7.5 H2(g), in eV", "methods_and_checks": ["Plane-wave PAW DFT. rev-vdW-DF2 made the structures and vibrations, from starts that learned potentials proposed, and r²SCAN+rVV10, optB88-vdW and RPBE are single points on those structures. optB88-vdW is close kin to rev-vdW-DF2, so their agreement shows little, and RPBE has no dispersion, so it binds large fragments too weakly. A star marks what is adsorbed. Each fragment is alone in its cell on a clean face, where a film that grows is crowded and rough. Energies are electronic, with no zero-point energy unless they say so. Against 9 binding energies of H, O and small molecules on Ru, Rh and Ir, derived from measurements, the mean absolute error was 0.33 eV (29% of the mean size) in rev-vdW-DF2, 0.49 (43%) in r²SCAN+rVV10, 0.33 (29%) in optB88-vdW and 0.29 (25%) in RPBE. In rev-vdW-DF2, all of them were too strong. RPBE's error is mostly that of NH₃ and two alkanes, which it binds too weakly or not at all. In rev-vdW-DF2, 7 differences between them of over 0.2 eV (0.61 on average) were 25% off, and 100% had the right sign. So rev-vdW-DF2 missed our pass mark (0.2 eV and 25%, with differences under 50% off and 85% right in sign). Trends between faces are barely tested. No measured case had a halogen, a precursor or a large ligand, or was on Mo or a compound."], "members": [{"member": "Cu(111)", "rev-vdW-DF2": 3.95, "r²SCAN+rVV10": 4.02, "optB88-vdW": 3.7, "RPBE": 5.3}, {"member": "Ir(100)", "rev-vdW-DF2": 3.63, "r²SCAN+rVV10": 3.77, "optB88-vdW": 3.42, "RPBE": 5.05}, {"member": "Ir(111)", "rev-vdW-DF2": 3.76, "r²SCAN+rVV10": 3.84, "optB88-vdW": 3.56, "RPBE": 5.25}, {"member": "Ir(211)", "rev-vdW-DF2": 3.09, "r²SCAN+rVV10": 3.19, "optB88-vdW": 2.9, "RPBE": 4.4}, {"member": "Rh(100)", "rev-vdW-DF2": 3.64, "r²SCAN+rVV10": 3.77, "optB88-vdW": 3.4, "RPBE": 5.0}, {"member": "Rh(111)", "rev-vdW-DF2": 3.74, "r²SCAN+rVV10": 3.84, "optB88-vdW": 3.51, "RPBE": 5.17}, {"member": "Rh(211)", "rev-vdW-DF2": 3.31, "r²SCAN+rVV10": 3.45, "optB88-vdW": 3.1, "RPBE": 4.59}, {"member": "Ru(0001)", "rev-vdW-DF2": 3.28, "r²SCAN+rVV10": 3.4, "optB88-vdW": 3.06, "RPBE": 4.73}], "agreement": {"margin": 0.05, "all methods but RPBE": {"on_each_member's_sign": {"agree": 8, "disagree": 0}, "on_each_pair's_order": {"agree": 25, "disagree": 0, "too_close_to_tell": 3}}, "all methods": {"on_each_member's_sign": {"agree": 8, "disagree": 0}, "on_each_pair's_order": {"agree": 24, "disagree": 0, "too_close_to_tell": 4}}, "r²SCAN+rVV10 against rev-vdW-DF2": {"on_each_member's_sign": {"agree": 8, "disagree": 0}, "on_each_pair's_order": {"agree": 25, "disagree": 0, "too_close_to_tell": 3}, "mean_difference": 0.11, "mean_absolute_difference_as_percent_of_the_mean_size": 3.1, "mean_absolute_difference_in_changes_between_members_as_percent_of_their_mean_size": 9.3}, "optB88-vdW against rev-vdW-DF2": {"on_each_member's_sign": {"agree": 8, "disagree": 0}, "on_each_pair's_order": {"agree": 25, "disagree": 0, "too_close_to_tell": 3}, "mean_difference": -0.219, "mean_absolute_difference_as_percent_of_the_mean_size": 6.2, "mean_absolute_difference_in_changes_between_members_as_percent_of_their_mean_size": 7.1}, "RPBE against rev-vdW-DF2": {"on_each_member's_sign": {"agree": 8, "disagree": 0}, "on_each_pair's_order": {"agree": 24, "disagree": 0, "too_close_to_tell": 4}, "mean_difference": 1.39, "mean_absolute_difference_as_percent_of_the_mean_size": 39.0, "mean_absolute_difference_in_changes_between_members_as_percent_of_their_mean_size": 25.4}}}]}